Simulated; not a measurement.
{"property": "hyperfine couplings of a paramagnetic defect, as ESR and ENDOR would see them", "host": "α-Al₂O₃", "formula": "Al2O3", "defect": "Hf on a site of Al next to a vacancy of O", "symbol": "Hf_Al–v_O", "charge": 0, "spin_S": "1/2", "method": "Every coupling is calculated by DFT, and not measured, in the plane-wave PAW program VASP 6.6.1 (a patched build), with the tensors as in Szász, Hornos, Marsman and Gali (Phys. Rev. B 88, 075202). Each is under its method's name: the screened hybrid HSE06; DD-PBE0, an unscreened hybrid with a share of 1/ε∞ = 0.322 of exact exchange (with ε∞ from r²SCAN in our DFT code); the meta-GGA r²SCAN; or the GGA PBEsol. With less exact exchange a trapped carrier tends to spread further. The cell has 190 sites, on r²SCAN's lattice from our DFT code, with the Γ point alone, a cutoff of 400 eV and the PAW files Al_GW, Hf_sv and O. The starting structure and the spin came from an earlier search over sites, shapes and spins, in r²SCAN and HSE06 in our DFT code. HSE06 relaxed it at that spin, aiming at forces under 0.05 eV/Å. Each method was then made self-consistent at that one structure and spin, from HSE06's orbitals. The contact term includes VASP's perturbative term for the core's polarisation at O, which VASP finds with a GGA's potential in every method. It leaves out the frozen core's polarisation at Al and Hf. No quadrupole coupling is given for Hf, as the field gradient there depends too much on the PAW file or on spin–orbit coupling. The calculation is scalar-relativistic, with no spin–orbit coupling, and so has no g shift and no orbital term. It has no vibrations either. Nuclear spins, moments and abundances are from EasySpin's table, after Stone (IAEA INDC(NDS)-0658 and 0650).", "lab_check": "Couplings of a host's own d metal, or of a guest like it, with spin in its d shell are hardly checked, and may be as poor as those of other transition metals. For transition-metal guests' own nuclei, the method missed its check against 28 measured couplings: HSE06's median error in a coupling's size was 39%, with 8 within 30%. DD-PBE0's was 39%, r²SCAN's 51% and PBEsol's 48%. Even the 16 d³ and d⁵ ions of V to Fe, which have little orbital moment, were all too small in size in HSE06, by 30 to 57%. The 5 d⁷ and d⁸ ions of Co, Ni and Cu, whose orbital term is left out, were all too large, by 15 to 216%. For nuclei other than transition-metal guests' own, the method passed its check against 73 measured couplings of 45 centres: HSE06's median error in a coupling's size was 7%, with 65 within 30%. DD-PBE0's was 7%, r²SCAN's 10% and PBEsol's 19%. HSE06's median error in 16 measured quadrupole couplings' sizes was 8%, and 58 of 71 centres had the point group of their source's model. Signs weren't checked, and many of the measured values were read from abstracts or from others' tables. Another 8 measured centres have no finished calculation.", "known_error": "In tests in HSE06 on a few centres, the largest coupling of the atom with the most spin changed by up to 7% in a cell twice as large (5 centres, in SiC, AlN, Si₃N₄ and HfO₂), by up to 3% with a higher cutoff and finer grids (9 centres), and by under 1% when relaxed further (10). In the first two of those tests, weaker couplings changed by up to 11% and 6%. All of those were at the Γ point. For five more centres in smaller cells of InGaZnO₄, In₂O₃ and ZnO, three of them at a mean-value point, the higher cutoff and finer grids changed none by over 4%. In narrower gaps the spin reaches further, and the errors are larger: for Se⁺ in Si, in PBEsol, 512 sites on a mesh changed the nearest Si's coupling by about 20%, and a weaker one by over a factor of two. Each PAW file was tested on a few small radicals or free ions, against all-electron X2C in PySCF in the same functional, with the coupling's operator by our own code. Each isotope below has VASP's error in a for the worst test with s-like spin, and for the worst with pure p or d spin, whose a comes from polarisation alone, where there was such a test. Those errors are percentages of the all-electron HSE06 value, and a positive one lies on the side away from zero. With p or d spin, much of r²SCAN's and PBEsol's difference from HSE06 in a is this error in the core's treatment, so b and the atoms' spins compare the functionals more fairly. The field gradients weren't tested in that way. Quadrupole couplings of B, Zn, Ga, Ge and In may be somewhat off. Searching 61 defects again, with three times the random moves, found a lower state at 7 of their 183 stable charges (4%).", "definitions": "Couplings are for H = S·A·I, with the state's whole spin S, and include the sign of the isotope's magnetic moment. The isotropic part a is the contact term. The axial part b is half of the dipolar principal value of largest size, so an axial tensor has a + 2b along its axis and a − b across it. At g = 2, 28.0 MHz splits a line by 1 mT. Vzz is the electric field gradient's principal value of largest size, and η is |Vxx − Vyy|/|Vzz|. In the methods other than HSE06, b and Vzz are from the principal values whose axes lie nearest to HSE06's. An atom's spin is the net spin, in electrons, of all the space that is nearer to it than to any other atom, so a vacancy's is shared among its neighbours. The parts by angular momentum are those within its PAW sphere, which misses much of a diffuse orbital and can take in some of a neighbour's. Places are in Å from the defect's middle. They and the axes are in the Cartesian frame of the primitive cell below. A small v is a vacancy.", "notes": ["Spin lies in the d shell of Hf. Except in high-spin d⁵ and octahedral d³, the missing orbital term can change its couplings by up to a factor of three, or even their sign.", "The quadrupole coupling of Al may be somewhat too small, through its PAW file."], "structure_in_HSE06": {"in_words": "One Hf lies 0.34 Å from a 6-fold site of Al, with 5 O at 2.02 to 2.34 Å. A 4-fold site of O is empty, 1.52 Å from the Hf.", "atoms_as_element_x_y_z_spin": ["Hf 0.37 -0.59 0.31 0.53", "Al 0.54 1.92 -1.15 0.10", "Al -1.81 0.63 -1.60 -0.02", "O -0.26 -2.38 -0.35 0.01", "Al -1.91 0.63 1.06 0.14", "O 2.34 -0.64 -0.37 0.04", "O 1.30 0.52 1.86 0.00", "O -0.99 -0.76 1.95 0.05", "O 1.26 -2.07 1.89 0.01", "O -2.57 -0.70 -0.31 0.03", "O -2.58 1.86 -0.30 0.00"]}, "spin_on_all_atoms_by_element": {"HSE06": {"Al": 0.24, "Hf": 0.53, "O": 0.23}, "DD-PBE0": {"Al": 0.23, "Hf": 0.53, "O": 0.23}, "r²SCAN": {"Al": 0.24, "Hf": 0.52, "O": 0.24}, "PBEsol": {"Al": 0.25, "Hf": 0.49, "O": 0.25}}, "isotopes": {"¹⁷⁷Hf": {"I": "7/2", "γ/2π_MHz/T": 1.728, "Q_barn": 3.37, "natural_abundance_percent": 18.6, "tests_on_radicals": {"with pure d spin": "none", "with s-like spin": {"all_electron_a_in_HSE06_MHz": 511, "VASP's_error_percent": {"HSE06": 10, "r²SCAN": 10, "PBEsol": 12}}, "VASP's_error_in_b_in_HSE06_percent": -7}}, "²⁷Al": {"I": "5/2", "γ/2π_MHz/T": 11.103, "Q_barn": 0.1466, "natural_abundance_percent": 100.0, "tests_on_radicals": {"with s-like spin": {"all_electron_a_in_HSE06_MHz": 640, "VASP's_error_percent": {"HSE06": -1, "r²SCAN": -5, "PBEsol": 0}}, "with pure p spin": {"all_electron_a_in_HSE06_MHz": -118, "VASP's_error_percent": {"HSE06": 4, "r²SCAN": 11, "PBEsol": -4}}, "VASP's_error_in_b_in_HSE06_percent": 0}}, "¹⁷O": {"I": "5/2", "γ/2π_MHz/T": -5.774, "Q_barn": -0.0256, "natural_abundance_percent": 0.038, "tests_on_radicals": {"with s-like spin": {"all_electron_a_in_HSE06_MHz": -275, "VASP's_error_percent": {"HSE06": 3, "r²SCAN": 15, "PBEsol": 6}}, "with pure p spin": {"all_electron_a_in_HSE06_MHz": -58.8, "VASP's_error_percent": {"HSE06": 5, "r²SCAN": 69, "PBEsol": 19}}, "VASP's_error_in_b_in_HSE06_percent": 2}}}, "about_the_shells": "No symmetry was imposed on the runs. The approximate point group has those of the crystal's operations that keep the nearby atoms within 0.07 Å (0.2 Å in a flexible network, if its bonds match), and the main spins and their couplings within 15%, in HSE06 or on a mesh if one was run. Spins and tensors are averaged over it, since the supercell and its k-point often have less symmetry than the defect. Where they split like nuclei by more than that, the group found is too low. A shell is the nuclei of one element that lie about as far from the defect's middle and whose principal values match within about 5% of the largest, by symmetry or by chance. Its values are their mean, and its place, neighbours and axis are those of one of them. Only the defect's own atoms, those with the most spin and the most strongly coupled are given, and none that lies nearly as close to the defect's image in the next cell. The values are for one frozen structure, whose spin can be gathered on fewer atoms than ESR finds. A real centre that hops or tunnels between like distortions shows their average, and one on another of the host's sites may differ.", "approximate_point_group": "C1", "shells": [{"nucleus": "¹⁷⁷Hf", "count": 1, "role": "the defect's own and the one with the most spin in HSE06", "place_Å": "0.37 -0.59 0.31", "neighbours": "5 O at 2.02 to 2.34 Å", "spin_on_each_atom": {"HSE06": 0.527, "DD-PBE0": 0.533, "r²SCAN": 0.521, "PBEsol": 0.492}, "spin_in_its_sphere_in_HSE06": {"s": 0.004, "p": 0.011, "d": 0.433}, "isotropic_a_MHz": {"HSE06": 8.4, "DD-PBE0": 5.22, "r²SCAN": 36.6}, "axial_b_MHz": {"HSE06": -18.9, "DD-PBE0": -19.1, "r²SCAN": -17.0, "PBEsol": -18.9}, "principal_values_in_HSE06_MHz": [41.3, -29.5, 13.4], "axis_of_b_in_HSE06": "0.44 0.52 0.73"}, {"nucleus": "²⁷Al", "count": 1, "place_Å": "-1.91 0.63 1.06", "from_the_nearest_atom_with_the_most_spin_Å": 2.69, "neighbours": "5 O at 1.81 to 2.02 Å", "spin_on_each_atom": {"HSE06": 0.143, "DD-PBE0": 0.143, "r²SCAN": 0.151, "PBEsol": 0.139}, "spin_in_its_sphere_in_HSE06": {"s": 0.021, "p": 0.033, "d": 0.014}, "isotropic_a_MHz": {"HSE06": 193, "DD-PBE0": 190, "r²SCAN": 208, "PBEsol": 204}, "axial_b_MHz": {"HSE06": 14.9, "DD-PBE0": 14.9, "r²SCAN": 15.8, "PBEsol": 14.4}, "principal_values_in_HSE06_MHz": [223, 178, 178], "axis_of_b_in_HSE06": "0.80 -0.14 -0.58", "quadrupole_coupling_eQVzz/h_MHz": {"HSE06": -7.48, "DD-PBE0": -7.44, "r²SCAN": -7.66, "PBEsol": -7.54}, "η_in_HSE06": 0.28}, {"nucleus": "²⁷Al", "count": 1, "place_Å": "0.54 1.92 -1.15", "from_the_nearest_atom_with_the_most_spin_Å": 2.91, "neighbours": "5 O at 1.88 to 2.02 Å", "spin_on_each_atom": {"HSE06": 0.103, "DD-PBE0": 0.102, "r²SCAN": 0.105, "PBEsol": 0.105}, "spin_in_its_sphere_in_HSE06": {"s": 0.019, "p": 0.019, "d": 0.005}, "isotropic_a_MHz": {"HSE06": 175, "DD-PBE0": 172, "r²SCAN": 179, "PBEsol": 189}, "axial_b_MHz": {"HSE06": 10.0, "DD-PBE0": 10.1, "r²SCAN": 10.5, "PBEsol": 9.52}, "principal_values_in_HSE06_MHz": [195, 166, 164], "axis_of_b_in_HSE06": "0.10 0.90 -0.42", "quadrupole_coupling_eQVzz/h_MHz": {"HSE06": -6.23, "DD-PBE0": -6.31, "r²SCAN": -6.39, "PBEsol": -5.75}, "η_in_HSE06": 0.42}, {"nucleus": "²⁷Al", "count": 1, "place_Å": "-1.81 0.63 -1.60", "from_the_nearest_atom_with_the_most_spin_Å": 3.15, "neighbours": "5 O at 1.85 to 2.00 Å", "spin_on_each_atom": {"HSE06": -0.023, "DD-PBE0": -0.024, "r²SCAN": -0.029, "PBEsol": -0.01}, "spin_in_its_sphere_in_HSE06": {"s": -0.005, "p": -0.007, "d": -0.002}, "isotropic_a_MHz": {"HSE06": -49.8, "DD-PBE0": -51.3, "r²SCAN": -56.7, "PBEsol": -35.5}, "axial_b_MHz": {"HSE06": -2.29, "DD-PBE0": -2.41, "r²SCAN": -2.79, "PBEsol": -1.29}, "principal_values_in_HSE06_MHz": [-54.4, -47.9, -47.1], "axis_of_b_in_HSE06": "0.81 0.05 0.59", "quadrupole_coupling_eQVzz/h_MHz": {"HSE06": 1.92, "DD-PBE0": 1.95, "r²SCAN": 1.82, "PBEsol": 1.78}, "η_in_HSE06": 0.81}, {"nucleus": "¹⁷O", "count": 1, "place_Å": "1.33 0.70 -2.54", "from_the_nearest_atom_with_the_most_spin_Å": 3.27, "neighbours": "4 Al at 1.85 to 2.02 Å", "spin_on_each_atom": {"HSE06": 0.043, "DD-PBE0": 0.043, "r²SCAN": 0.044, "PBEsol": 0.045}, "spin_in_its_sphere_in_HSE06": {"s": 0.003, "p": 0.022}, "isotropic_a_MHz": {"HSE06": -29.7, "DD-PBE0": -29.9, "r²SCAN": -32.8, "PBEsol": -29.8}, "core's_part_of_a_in_HSE06_MHz": 3.55, "axial_b_MHz": {"HSE06": -4.97, "DD-PBE0": -4.96, "r²SCAN": -5.3, "PBEsol": -5.08}, "principal_values_in_HSE06_MHz": [-39.6, -24.8, -24.7], "axis_of_b_in_HSE06": "-0.52 -0.09 0.85", "quadrupole_coupling_eQVzz/h_MHz": {"HSE06": 2.29, "DD-PBE0": 2.3, "r²SCAN": 2.16, "PBEsol": 2.11}, "η_in_HSE06": 0.53}, {"nucleus": "¹⁷O", "count": 1, "place_Å": "-2.57 -0.70 -0.31", "from_the_nearest_atom_with_the_most_spin_Å": 3.01, "neighbours": "4 Al at 1.86 to 2.02 Å", "spin_on_each_atom": {"HSE06": 0.029, "DD-PBE0": 0.029, "r²SCAN": 0.03, "PBEsol": 0.03}, "spin_in_its_sphere_in_HSE06": {"s": 0.003, "p": 0.016}, "isotropic_a_MHz": {"HSE06": -30.6, "DD-PBE0": -30.7, "r²SCAN": -32.9, "PBEsol": -31.7}, "core's_part_of_a_in_HSE06_MHz": 2.32, "axial_b_MHz": {"HSE06": -3.78, "DD-PBE0": -3.81, "r²SCAN": -3.96, "PBEsol": -3.69}, "principal_values_in_HSE06_MHz": [-38.2, -27.0, -26.7], "axis_of_b_in_HSE06": "0.86 0.37 0.36", "quadrupole_coupling_eQVzz/h_MHz": {"HSE06": 2.6, "DD-PBE0": 2.61, "r²SCAN": 2.52, "PBEsol": 2.42}, "η_in_HSE06": 0.36}, {"nucleus": "¹⁷O", "count": 1, "place_Å": "2.25 1.86 -0.33", "from_the_nearest_atom_with_the_most_spin_Å": 3.15, "neighbours": "4 Al at 1.84 to 1.98 Å", "spin_on_each_atom": {"HSE06": 0.029, "DD-PBE0": 0.029, "r²SCAN": 0.03, "PBEsol": 0.03}, "spin_in_its_sphere_in_HSE06": {"s": 0.003, "p": 0.015}, "isotropic_a_MHz": {"HSE06": -23.6, "DD-PBE0": -23.7, "r²SCAN": -26.0, "PBEsol": -23.2}, "core's_part_of_a_in_HSE06_MHz": 2.27, "axial_b_MHz": {"HSE06": -3.4, "DD-PBE0": -3.41, "r²SCAN": -3.62, "PBEsol": -3.32}, "principal_values_in_HSE06_MHz": [-30.4, -20.3, -20.1], "axis_of_b_in_HSE06": "0.91 0.40 -0.09", "quadrupole_coupling_eQVzz/h_MHz": {"HSE06": 2.13, "DD-PBE0": 2.14, "r²SCAN": 2.01, "PBEsol": 1.95}, "η_in_HSE06": 0.61}, {"nucleus": "¹⁷O", "count": 1, "place_Å": "-0.99 -0.76 1.95", "from_the_nearest_atom_with_the_most_spin_Å": 2.14, "neighbours": "3 Al at 1.83 to 1.96 Å and 1 Hf at 2.14 Å", "spin_on_each_atom": {"HSE06": 0.051, "DD-PBE0": 0.051, "r²SCAN": 0.052, "PBEsol": 0.053}, "spin_in_its_sphere_in_HSE06": {"s": 0.001, "p": 0.019}, "isotropic_a_MHz": {"HSE06": -11.3, "DD-PBE0": -11.4, "r²SCAN": -18.6, "PBEsol": -8.74}, "core's_part_of_a_in_HSE06_MHz": 3.53, "axial_b_MHz": {"HSE06": -6.37, "DD-PBE0": -6.37, "r²SCAN": -6.22, "PBEsol": -6.25}, "principal_values_in_HSE06_MHz": [-24.0, -5.42, -4.36], "axis_of_b_in_HSE06": "-0.49 0.81 -0.31", "quadrupole_coupling_eQVzz/h_MHz": {"HSE06": 2.64, "DD-PBE0": 2.65, "r²SCAN": 2.52, "PBEsol": 2.46}, "η_in_HSE06": 0.58}], "agreement_between_methods": {"about": "Each is against HSE06. The overlap is 1 − Σ|s − s′|/Σ(|s| + |s′|) over all atoms, and is 1 where their spins are the same. The counts and the mean are over the shells above that have a principal value of 5 MHz or more in HSE06, and the mean is of the changes' sizes, in the principal value whose axis lies nearest to that of HSE06's largest.", "DD-PBE0": {"overlap_of_the_atoms'_spins": 0.99, "shells_with_the_same_sign_of_a": "8 of 8", "same_strongest_shell": true, "mean_change_in_the_largest_principal_value_percent": 2}, "r²SCAN": {"overlap_of_the_atoms'_spins": 0.98, "shells_with_the_same_sign_of_a": "8 of 8", "same_strongest_shell": true, "mean_change_in_the_largest_principal_value_percent": 18}, "PBEsol": {"overlap_of_the_atoms'_spins": 0.96, "shells_with_the_same_sign_of_a": "8 of 8", "same_strongest_shell": true, "mean_change_in_the_largest_principal_value_percent": 7}}, "host_crystal": {"space_group": "R-3c", "primitive_cell_Å": ["-4.7596 0.0000 0.0000", "2.3798 -4.1219 0.0000", "-2.3798 1.3740 4.3321"], "supercell_matrix": [[-2, -3, -1], [0, 2, -1], [3, 0, -1]], "nearest_image_Å": 12.7}, "run_times": ["a rough start in PBEsol or PBEsol+U, an HSE06 relaxation, and the couplings in HSE06 and then in the three other methods, in VASP (189 atoms): 3,011 s on 16 vCPUs (Intel Xeon)."]}